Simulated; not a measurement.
{"formula": "Ge", "space_group": "P6_3/mmc", "property": "point defect", "of": {"defect": "Ga on Ge's site", "site": ["Ge", "4f", "1/3", "2/3", 0.1559]}, "method": {"name": "DD-RSH-CAM supercell at one k-point, with the atoms held where r²SCAN left them after a search in PBEsol, and corrected for its size", "program": "VASP 6.6.1, with our DFT code for the band gap and the permittivities, and pydefect 0.10.1 for the correction", "known_error": "Four deep acceptors' levels were 0.4 to 1.2 eV deeper than measured."}, "notes": ["Those differ slightly, which adds to the error of any difference between the runs, and can by itself fail a check.", "Charges from +1 to −1 were calculated, in a supercell of 56 atoms whose images lie 10.6 Å apart. There, at one mean-value k-point, away from Γ, VASP relaxed eight defect structures with PBEsol, and then, with r²SCAN, the best at each charge that the defect held. A relaxation stops, often at its first step in the second functional, once it is predicted to gain under 4 meV more in the first or 8 meV in the second, and that gain is counted. One that runs out of steps may have up to 50 meV left. The size correction (after Kumagai and Oba) uses a static permittivity of 14.6 to 15.7 by axis, from our DFT code's perturbation theory with r²SCAN. That functional gives this crystal a direct gap of only 0.27 eV, so the permittivity is a rough one, from a coarse k-mesh that avoids the points of high symmetry. Of two sites it is on the one that is lowest at a charge of −1, by 0.00 eV in PBEsol. Its other charges were started only there, and on another site its levels may differ.", "Only the nearest neighbours are listed, so longer bonds may be left out.", "A shallow level's depth isn't the hybrid's own, since the model takes its mass and permittivity from the study in r²SCAN."], "caution": "The crystal's structure or ground state is in some doubt; see the notes after the results.", "values": {"host_band_gap_eV": 0.51, "stable_charges": [0, -1], "transition_levels": [{"charges": "0/-1", "above_valence_band_eV": 0.02, "below_conduction_band_eV": 0.49, "kind": "shallow acceptor"}]}, "measured": ["Measured on Ge (Fd-3m): defect level above the valence band 0.0104 eV (for Ga, acceptor).", "Measured on Ge (Fd-3m): defect level above the valence band 10.8 meV, or 0.0108 eV (for Ga, acceptor, ground state).", "Measured on Ge (Fd-3m): defect level above the valence band 0.011 eV (for Ga, shallow acceptor).", "Measured on Ge (Fd-3m): defect level above the valence band 0.01 eV (for Ga, acceptor, approximate value).", "Measured on Ge (diamond, Fd-3m): defect level above the valence band 0.0108 eV (for Ga, acceptor).", "Measured on Ge (Fd-3m): defect level above the valence band 10.8 meV (for Ga, acceptor, ground state)."], "structure": {"cell": {"a": 4.004, "c": 13.144}, "sites": [["Ge", "4e", 0, 0, 0.0932], ["Ge", "4f", "1/3", "2/3", 0.1559]], "relaxed_in": "r²SCAN", "starting_structure": "a calculated one from the Materials Project"}, "ground_state": {"method": "r²SCAN", "program": "our DFT code", "energy_above_hull_meV_per_atom": 8, "magnetic_order": "none"}, "notes_on_the_results": {"notes": ["VASP then ran DD-RSH-CAM on two of the defect's structures and on the perfect cell, with the atoms held. Those are the states that were stable in r²SCAN or might become so, and the hybrid hasn't tested any other charge. The valence-band top is the perfect cell's highest level, moved by r²SCAN's step from its k-point to the true top, and the gap of 0.5 eV is DD-RSH-CAM's by our DFT code. DD-RSH-CAM's share of exact exchange falls from 100% at short range to 6% at long range, which is the inverse of the crystal's electronic permittivity, and is half way between at 0.4 Å.", "As the Fermi level rises through the gap, the defect's charge goes from 0 to −1. (0/−1) is shallow: no deeper state of its hole was found, and a hydrogen-like model with a calculated band mass of 0.36 free-electron masses binds it by roughly 0.022 eV. No positive state was found to be stable in the gap.", "Counting from the valence-band top, the study from r²SCAN's energies, in HSE06's gap of 0.6 eV, has (0/−1) shallow, about 0.022 eV from the valence-band top by a hydrogen-like model.", "At a charge of −1, it has 4 Ge at 2.42 to 2.45 Å, where Ge had 4 Ge at 2.46 Å.", "The remaining notes are on the crystal's structure and ground state.", "Another structure of this formula, a measured one (COD 9011999) in space group Fd-3m, lies 7 meV per atom below the crystal.", "In r²SCAN, a gap as narrow as this crystal's is often half the real one, or less."]}, "run_times": {"this_property": ["Our DFT code, r²SCAN DFPT permittivity and Born charges with their ground state (8 atoms, 243 k-points, 1,296-point k-mesh for the density and further k-points of its own for the field's response): 1.7 min on 16 vCPUs (AMD EPYC).", "Our DFT code, RPA@r²SCAN dielectric matrix at one q-point with its ground state (8 atoms, 4 k-points, 761 empty bands, 150 eV screening cutoff): 12 s on 16 vCPUs (AMD EPYC).", "Our DFT code, DD-RSH-CAM single point (8 atoms, 98 k-points): 32 s on 16 vCPUs (AMD EPYC).", "Our DFT code, DD-RSH-CAM's screened stand-in single point with band energies, 2 runs (8 atoms, 98 k-points): 44 s (bands at 1 k-point) and 75 s (bands at 3 k-points) on 16 vCPUs (AMD EPYC).", "Our DFT code, r²SCAN single point (8 atoms, 72 k-points): 5 s on 4 vCPUs (AMD EPYC).", "Our DFT code, HSE06 single point with band energies, 2 runs (8 atoms, 98 k-points): 35 s (bands at 1 k-point) and 49 s (bands at 3 k-points) on 16 vCPUs (AMD EPYC).", "Our DFT code, r²SCAN single point with band energies (8 atoms, 147 k-points, bands at 4 k-points): 6 s on 4 vCPUs (AMD EPYC).", "Our DFT code, r²SCAN DFPT permittivity and Born charges with their ground state (8 atoms, 72 k-points): 4.7 min on 4 vCPUs (AMD EPYC).", "Our DFT code, r²SCAN DFPT Γ-point phonons with their ground state (8 atoms, 72 k-points): 3.4 min on 16 vCPUs (AMD EPYC).", "pydefect, finite-size charge corrections, 9 runs: 2 to 3 s each on 4 vCPUs, summing to 24 s.", "Its runs, timed or not, include those on the perfect crystal, and the semilocal search for the defect's structures."]}}